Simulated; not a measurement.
{"property": "XPS core-level shifts at a defect", "host": "diamond", "formula": "C", "space_group": "Fd-3m", "defect": "Nb on a site of C", "symbol": "Nb_C(+1)", "charge": 1, "series": ["Core-level shifts of the host's atoms around a guest on a site of C in diamond"], "method": "Every value is calculated by DFT, and not measured, in the plane-wave PAW program VASP 6.6.1. The cell has 216 sites, on a lattice from r²SCAN in our DFT code, with one mean-value k-point, a cutoff of 410 eV and the PAW files C and Nb_sv. The start is the lowest state of this charge in an earlier search of many sites, shapes and spins, in r²SCAN and HSE06. Its relaxation is in the meta-GGA r²SCAN, as a closed shell. That state's bonds, charges and core levels are used to choose at most three atoms, within 5.5 Å of the defect. On that structure, r²SCAN, the screened hybrid HSE06 and the GGA PBEsol give each one's binding energy as the difference of two total energies (ΔSCF), without and with a whole core hole. Its electron leaves the cell, the valence electrons relax, and the atoms and the other core electrons are held. The hole has no spin, and there is no spin–orbit coupling. Such an energy holds a constant of the PAW file, so only its shift is given, from a reference in the same supercell. Our own code aligns each cell with the perfect one by its far atoms' core levels, and takes out the potential of a charged defect's images, as Kumagai and Oba's point charges (Phys. Rev. B 89, 195205) in the crystal's calculated static permittivity. The warm-ups start from neutral atoms' density, which in a charged cell draws a harmless warning from VASP's mixer (BRMIX).", "definitions": "A positive shift is to a higher binding energy. It's that between two peaks of one sample, with one Fermi level, in the limit of few defects. A defect that moves the Fermi level also moves all the peaks together, which isn't counted. A charged defect's own potential is counted, with no screening by free carriers or by a nearby defect of the other sign. The initial-state part is from the Kohn–Sham core level in the ground state, and the screening part is the rest, which is negative where the electrons screen the hole better than at the reference. The final state is the one that an SCF with a closed shell reached, and there are no satellites, widths or intensities. Few atoms lie beside a dilute defect, so a shift doesn't show that its peak could be seen. A small v is a vacancy.", "lab_check": "This method missed its lab check, whose mark was a mean miss of 25%. On 36 shifts of a host's atom with one or two known bonds changed, r²SCAN's mean miss was 0.63 eV, or 56% of the measured shifts' mean size (59% in HSE06 and 52% in PBEsol). Of the 34 that were measured at 0.3 eV or more, it gave 33 the right sign and 1 almost no shift, but it gave the smaller shift of Si–H in silicon the wrong sign. All are lines of O, C, Si, Ge or As, so no metal's line was checked, and none was measured at a lone defect in a bulk crystal. They are of the same bond at a surface, at an interface or in a film, where its strain, screening and charge differ. Our shift was too large in 13 of the 14 where our defect was charged (mostly O–H), and too small in 15 of the 22 where it was neutral. On 6 shifts between two forms of a guest, mostly in heavily doped or implanted samples, r²SCAN's mean miss was 2.55 eV (89%), with every sign right. Most of that miss is from two shifts in SiO₂ between forms of opposite charge, which it made about 2.5 times too large.", "known_error": "In our tests in r²SCAN, a cell about twice as large moved 35 shifts at 16 charged defects by a mean 0.02 eV (1.5% of their mean size) and at most 0.08, and 12 shifts at 6 neutral ones by a mean 0.04 eV (6%) and at most 0.15, at a deep defect in silicon. A cutoff of 600 eV with harder PAW files for the light elements moved 20 shifts by a mean 0.01 eV (0.7%). Like atoms' core levels in the perfect cells differ by up to 0.04 eV, and mostly by under 0.01, so a shift of under 0.1 eV means little. Searching 47 defects again, with three times the random moves, found a state that was over 0.1 eV lower at 5 of their 154 stable charges (3%), all in oxides.", "notes": ["A list of an atom's neighbours stops at twelve or fourteen, and may skip mere contacts, so more atoms can lie within its range of lengths.", "Nb's own line isn't given, as this defect is the reference for Nb's other forms in this crystal.", "With one k-point, atoms that should be alike beside a deep defect in silicon can differ in their places and shifts, and the most shifted of them is the one given. This host has shown the same error."], "lines": [{"line": "C 1s", "atom": "C5", "which": "the C whose bonds the defect changes most, or one of several such, which is on or near a site of its own, 2.1 Å from the nearest part of the defect", "neighbours_in_r²SCAN": "3 C at 1.53 Å and 1 Nb at 2.11 Å", "against": "the line of C in the perfect crystal", "shift_eV": {"r²SCAN": -0.89, "HSE06": -0.89, "PBEsol": -0.78}, "agreement_between_methods": "The three methods agree on the sign. They span 0.11 eV, or 13% of their mean size.", "parts_in_r²SCAN_eV": {"initial_state": -0.61, "screening": -0.28}, "alignment_and_images_included_in_r²SCAN_eV": 0.77, "reference_sites_in_r²SCAN": [{"neighbours": "4 C at 1.54 Å"}]}, {"line": "C 1s", "atom": "C6", "which": "of the C at and around the defect, the one with the largest initial-state shift, which is on or near a site of its own, 2.2 Å from the nearest part of the defect", "neighbours_in_r²SCAN": "4 C at 1.51 to 1.59 Å and 1 Nb at 2.20 Å", "against": "the line of C in the perfect crystal", "shift_eV": {"r²SCAN": 1.47, "HSE06": 1.54, "PBEsol": 1.48}, "agreement_between_methods": "The three methods agree on the sign. They span 0.07 eV, or 5% of their mean size.", "parts_in_r²SCAN_eV": {"initial_state": 1.69, "screening": -0.22}, "alignment_and_images_included_in_r²SCAN_eV": 0.77, "reference_sites_in_r²SCAN": [{"neighbours": "4 C at 1.54 Å"}]}], "structure_in_r²SCAN": {"shape": "One Nb lies 0.52 Å from a 4-fold site of C, with 12 C at 1.84 to 2.67 Å.", "largest_force_eV_per_Å": 0.03, "triplet_above_the_closed_shell_at_this_structure_and_k_point_eV": 3.18, "nearest_and_most_shifted_atoms": {"columns": "atom, x, y and z (Å from the defect's middle), and initial-state shift (eV; C 1s) from its own site in the perfect crystal, or for one of the defect's own atoms from its reference", "rows": ["Nb1 0.000 0.000 0.000 –", "C2 1.496 0.759 0.759 -0.14", "C3 -0.758 -1.496 0.758 -0.14", "C4 -0.759 0.759 -1.496 -0.14", "C5 1.220 -1.220 -1.220 -0.61", "C6 0.351 1.533 1.533 +1.69", "C7 -1.533 -0.351 1.533 +1.69", "C8 -1.533 1.533 -0.351 +1.69", "C9 -0.577 0.577 2.396 +1.57", "C10 -0.577 2.396 0.576 +1.57", "C11 -2.396 0.577 0.576 +1.57", "C12 2.166 -0.291 1.542 +0.85", "C13 0.291 -2.166 1.542 +0.85", "C14 2.166 1.542 -0.291 +0.85", "C15 0.291 1.542 -2.166 +0.85", "C16 -1.542 -2.166 -0.291 +0.85", "C17 -2.406 -1.219 2.406 +1.00", "C18 -2.406 2.406 -1.219 +1.00"]}, "primitive_cell_Å": ["0.0000 1.7799 -1.7799", "-1.7799 -1.7799 0.0000", "0.0000 1.7799 1.7799"], "supercell_matrix": [[-3, 0, 3], [-3, 0, -3], [-3, -6, -3]], "nearest_image_Å": 10.7}, "run_times": ["r²SCAN relaxation in VASP, with core levels and a triplet's single point (216 atoms): 250 s on 16 vCPUs (AMD EPYC).", "r²SCAN relaxation of the perfect cell in VASP, with core levels and Bader charges (216 atoms): 156 s on 16 vCPUs (AMD EPYC).", "r²SCAN single point in VASP, and its Bader charges in critic2 (216 atoms): 141 s on 16 vCPUs (AMD EPYC).", "r²SCAN single points without a core hole and with each, in VASP, from a semilocal warm-up, 2 runs (216 atoms): 201 to 316 s each on 16 vCPUs (AMD EPYC).", "HSE06 single point without a core hole, in VASP, from a semilocal warm-up, 2 runs (216 atoms): 365 to 385 s each on 16 vCPUs (AMD EPYC).", "HSE06 single point with a core hole, in VASP, from a semilocal warm-up, 3 runs (216 atoms): 319 to 546 s each on 16 vCPUs (AMD EPYC).", "PBEsol single points without a core hole and with each, in VASP, from a semilocal warm-up, 2 runs (216 atoms): 156 to 176 s each on 16 vCPUs (AMD EPYC).", "PBEsol single point without a core hole, in VASP, from a semilocal warm-up (216 atoms): 80 s on 16 vCPUs (AMD EPYC)."]}